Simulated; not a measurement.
{"material": "amorphous Ge₄₃Sb₂₅Se₃₂", "family": "selector and phase-change alloys", "design": {"base": "Ge", "second": "Se", "second_percent": 32, "third": "Sb", "third_percent": 25, "fourth": null, "fourth_percent": 0}, "nominal_atomic_percent": {"Ge": 43.0, "Sb": 25.0, "Se": 32.0}, "method": "A learned potential (a NEP) cooled 6 melts of about 100 atoms (starting temperature 1200 K) at 0.7 K/ps, under 0.3 GPa, and another, PET-MAD, annealed them. r²SCAN+rVV10 then relaxed each glass's atoms and volume at 0 K. The melts were cooled under a load, which was chosen to bring six trial glasses near their measured densities. So fast a quench leaves more disorder than a real glass has, and the composition may really crystallise or unmix. The cells were relaxed in r²SCAN+rVV10 at one k-point, without spin, first by VASP and then more tightly by our DFT code, which moved a cell's atoms by up to 0.09 Å. The density, the neighbours, the spectrum and HSE06's levels are our DFT code's, of the cells as it left them. The moduli, the formation energy and any dielectric constant are VASP's, of the cells as VASP had left them. A cell counts as relaxed if no force is over 0.15 eV/Å. A learned potential proposes how the ions follow a strain or a field, and directions in which it slides are pinned. That can leave one cell's modulus a fifth too high. The moduli are Voigt's averages, an upper bound. Neighbours are counted within 0.4 Å of the sum of their covalent radii but not across four-membered rings, and their means are over the atoms. The mean bond length averages each kind of bond's median. The formation energy is from the elements' crystals and molecules, whose runs had their own cutoff and k-meshes, with no correction. The electrons' responses are plain r²SCAN's. The spectrum is our DFT code's, of independent electrons on a 2×2×2 mesh, with the empty bands raised by HSE06's shift. Tauc's line is fitted where α is 100,000 to 400,000 per cm. The index is at 1550 nm, from that spectrum alone. The index leaves out the defects' absorption, below the Tauc gap or under 0.25 eV in r²SCAN. A nearly gapless cell's index can be a fifth from the others'. In plain r²SCAN the mean gap of the cells is 0.45 eV at Γ, but 0.17 eV on the spectrum's mesh, so a gap at Γ can overstate a cell's band gap.", "check_against_measurements": {"summary": "Against measurements on chalcogenide films and glasses, this method's mean error, and its root-mean-square error in a change, were: density 3% low and 4% (32 cases, and 1 with no value); Young's modulus 14% low and 20% (32 cases); index 7% high and 11% (18 cases); dielectric constant κ 4% high and 24% (8 cases, and 2 with no value); Tauc gap 22% low and 29% (27 cases). Over amorphous materials of all sorts, they were 1% high and 2% for 50 bond lengths, and 1% high and 13% for 53 coordination numbers. Between like materials the Tauc gap did no better than predicting no change. There were too few cases to judge dielectric constant κ. No formation energy or thermal conductivity was compared. The check didn't have our DFT code's relaxation, spectra and levels, so the errors with those are untested.", "properties": {"density": {"bar": "met", "least_change_taken_as_resolved": "10%"}, "Young's modulus": {"bar": "missed, with an error in a change of 20%, against a bar of 13% and 44% for predicting no change", "least_change_taken_as_resolved": "22%"}, "refractive index": {"bar": "missed, with an error in a change of 11%, against a bar of 3.5% and 22% for predicting no change", "least_change_taken_as_resolved": "13%"}, "mean bond length": {"bar": "missed, with an error in a change of 2.7% among films, against a bar of 2% and 22% for predicting no change", "least_change_taken_as_resolved": "4%"}, "mean coordination number": {"bar": "missed, with an error in a change of 13% (15% among films), against a bar of 10% and 69% for predicting no change", "least_change_taken_as_resolved": "17%"}}, "failed": {"Tauc gap, between like materials": "an error in a change of 29%, against a bar of 9% and 24% for predicting no change"}}, "density_g_per_cm3": {"mean": 5.258, "standard_error": 0.024, "cells": 6}, "youngs_modulus_gpa": null, "refractive_index": null, "tauc_gap_ev": {"mean": 0.501, "standard_error": 0.04, "cells": 6}, "mean_coordination": {"mean": 3.14, "standard_error": 0.009, "cells": 6}, "mean_bond_length_angstrom": {"mean": 2.569, "standard_error": 0.003, "cells": 6}, "formation_energy_ev_per_atom": {"mean": -0.013, "standard_error": 0.003, "cells": 6}, "reuss_lower_bound_on_youngs_modulus_gpa": null, "neighbours": {"Ge": {"Ge": {"number": 1.682, "median_distance_angstrom": 2.488}, "Sb": {"number": 0.841, "median_distance_angstrom": 2.695}, "Se": {"number": 1.314, "median_distance_angstrom": 2.436}}, "Sb": {"Ge": {"number": 1.447, "median_distance_angstrom": 2.695}, "Sb": {"number": 1.133, "median_distance_angstrom": 2.894}, "Se": {"number": 0.56, "median_distance_angstrom": 2.657}}, "Se": {"Ge": {"number": 1.766, "median_distance_angstrom": 2.436}, "Sb": {"number": 0.438, "median_distance_angstrom": 2.657}}}, "spectrum": {"note": "Near and below the gap it includes the defect states that so fast a quench leaves. There one cell's transition can dominate, and so coarse a mesh can exaggerate it. Points that those lowest transitions dominate are left out.", "photon_energy_ev": [1.0, 1.5, 2.0, 2.5, 3.0, 3.5], "epsilon_2": [6.814, 10.373, 12.836, 14.43, 15.374, 15.212]}, "each_cells_hse06_gap_between_levels_at_gamma_ev": [0.502, 0.683, 0.707, 0.54, 0.813, 0.57], "hse06_shift_of_the_spectrum_ev": 0.268, "each_cells_refractive_index": [4.288, null, null, 4.395, 4.421, 4.331], "notes_on_the_results": {"why_null": "Values of refractive_index and each_cells_refractive_index that aren't known to be sound are left out. Values of youngs_modulus_gpa and reuss_lower_bound_on_youngs_modulus_gpa that aren't known to be sound are left out.", "remarks": ["Cell 1 gave no response to a field. As VASP had left it, its ε∞ was very uneven or far too large, as a level in the gap can make it, and is left out.", "Cell 2 gave no response to a field. As VASP had left it, its gap in r²SCAN is under 0.25 eV on the spectrum's finer mesh, which is too narrow for a finite field, and its response is left out.", "Cell 3 gave no response to a field. As VASP had left it, its gap in r²SCAN is under 0.25 eV on the spectrum's finer mesh, which is too narrow for a finite field, and its response is left out.", "Cell 4 gave no response to a field. As VASP had left it, its gap in r²SCAN is under 0.25 eV, which is too narrow for a finite field.", "HSE06's highest filled and lowest empty levels at Γ may be a defect's.", "HSE06's shift is how much further apart it puts the six levels on each side of the gap, on average, than r²SCAN does.", "Tauc's line is fitted to the cells' mean r²SCAN spectrum of independent electrons, raised by HSE06's shift, where α is 100,000 to 400,000 cm⁻¹.", "The cells that have a spectrum have a mean density of 5.258 g/cm³."]}, "run_times": ["melt and quench on a learned NEP in LAMMPS, and an anneal on PET-MAD-S 1.6, 6 runs (97 to 103 atoms): 904 to 1,416 s each on 4 vCPUs (AMD EPYC).", "r²SCAN+rVV10 relaxation in our DFT code, 6 runs (97 to 103 atoms): 51 to 92 s each on 8 vCPUs (AMD EPYC).", "r²SCAN optical spectrum and HSE06 levels in our DFT code, 6 runs (97 to 103 atoms): 96 to 172 s each on 16 vCPUs (AMD EPYC, Intel Xeon)."]}